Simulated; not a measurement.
{"formula": "La3YSc4O12", "space_group": "Pm", "property": "Seebeck coefficient against doping and temperature", "of": {"carriers": "holes"}, "method": {"name": "Boltzmann equation at a constant relaxation time, on HSE06's bands with spin–orbit coupling, as our own script fitted them to its levels and r²SCAN's", "program": "The DFT code and BoltzTraP2 26.3.1", "known_error": "In our only tests with gaps over 1 eV in r²SCAN, on three oxides and TiCoSb, whose gaps reach 2.2 eV, it fell short of all 14 measured coefficients, typically by a third. Our checks add no k-points between the lines that a note describes, so a value can occasionally be off by several times what they show, above all where many bands cross near an edge, as in a supercell."}, "notes": ["Each mass is that of one parabolic band with as many holes and the same conductivity or Seebeck coefficient.", "The values without an axis are for grains of all orientations side by side. In so low a symmetry the axes are the conductivity's principal ones, which are found anew at each doping and temperature.", "While one sign of carrier conducts, the coefficient depends on how the relaxation time changes with energy, and not on its length. The second set of values has scattering in proportion to the density of states, which in doped crystals missed measurements by more, nearly always falling short, and sometimes had the wrong sign.", "Doping only moves the Fermi level in the static crystal's bands, which is crude at 10²¹ per cm³. Phonon drag and polarons are left out, and whether the crystal can be so doped or so heated isn't calculated.", "The remaining notes are on the crystal's structure and ground state.", "The gap in r²SCAN is typically 20 to 30% too narrow, by our tests."], "caution": "Some of these results are doubtful; see the notes after them.", "values": {"net_doping_per_cm3": [1e+18, 1e+19, 1e+20, 1e+21], "seebeck_coefficient_microvolt_per_K": {"300 K": [675, 478, 290, 138], "600 K": [794, 596, 398, 210], "900 K": [842, 644, 446, 250]}, "seebeck_coefficient_with_scattering_by_density_of_states_microvolt_per_K": {"300 K": [542, 344, 158, 32], "600 K": [686, 488, 292, 116], "900 K": [760, 562, 364, 176]}, "seebeck_coefficient_by_axis_microvolt_per_K": {"best conducting": {"300 K": [658, 461, 276, 136], "600 K": [786, 588, 391, 209], "900 K": [841, 643, 445, 249]}, "second": {"300 K": [686, 489, 298, 133], "600 K": [795, 597, 399, 204], "900 K": [835, 636, 438, 243]}, "third": {"300 K": [697, 500, 311, 156], "600 K": [809, 611, 414, 223], "900 K": [859, 660, 462, 267]}}, "conductivity_over_relaxation_time_1e18_per_ohm_m_s": {"300 K": [0.01, 0.1, 0.98, 7.2], "600 K": [0.0056, 0.056, 0.55, 4.9], "900 K": [0.0039, 0.039, 0.39, 3.6]}, "conductivity_over_relaxation_time_by_axis_1e18_per_ohm_m_s": {"best conducting": {"300 K": [0.014, 0.14, 1.3, 9.0], "600 K": [0.007, 0.07, 0.68, 6.0], "900 K": [0.0047, 0.047, 0.47, 4.4]}, "second": {"300 K": [0.012, 0.12, 1.2, 8.9], "600 K": [0.0068, 0.068, 0.67, 5.9], "900 K": [0.0047, 0.046, 0.46, 4.3]}, "third": {"300 K": [0.0049, 0.049, 0.47, 3.8], "600 K": [0.0031, 0.031, 0.3, 2.8], "900 K": [0.0023, 0.023, 0.23, 2.1]}}, "fermi_level_below_the_valence_band_top_eV": {"300 K": [-0.13, -0.07, -0.01, 0.07], "600 K": [-0.35, -0.23, -0.11, 0.02], "900 K": [-0.59, -0.41, -0.24, -0.05]}, "conductivity_mass_in_electron_masses": {"300 K": [2.7, 2.7, 2.9, 3.9], "600 K": [5.0, 5.0, 5.1, 5.7], "900 K": [7.2, 7.2, 7.3, 7.8]}, "seebeck_mass_in_electron_masses": {"300 K": [4.1, 4.1, 4.4, 5.4], "600 K": [5.1, 5.1, 5.1, 5.2], "900 K": [5.0, 5.0, 5.0, 4.9]}, "highest_power_factor_over_relaxation_time_1e10_W_per_m_K2_s": {"300 K": 14, "600 K": 22, "900 K": 22}, "doping_at_that_power_factor_per_cm3": {"300 K": 9e+20, "600 K": 1e+21, "900 K": 1e+21}, "seebeck_coefficient_at_that_power_factor_microvolt_per_K": {"300 K": 145, "600 K": 210, "900 K": 250}, "gap_of_these_bands_eV": 5.91}, "structure": {"cell": {"a": 5.615, "b": 8.053, "c": 5.783, "beta": 90.09}, "sites": [["La", "1a", 0, 0, 0], ["La", "1a", 0.4758, 0, 0.4926], ["La", "1b", 0.4996, 0.5, 0.5888], ["Y", "1b", 0.9705, 0.5, 0.101], ["Sc", "2c", 0.4875, 0.2546, 0.0416], ["Sc", "2c", 0.9912, 0.2534, 0.5444], ["O", "1a", 0.5857, 0, 0.07], ["O", "1a", 0.8922, 0, 0.5778], ["O", "1b", 0.0897, 0.5, 0.4876], ["O", "1b", 0.3607, 0.5, 0.008], ["O", "2c", 0.1942, 0.1965, 0.2468], ["O", "2c", 0.2945, 0.2012, 0.7395], ["O", "2c", 0.6984, 0.308, 0.3333], ["O", "2c", 0.7962, 0.3144, 0.8484]], "relaxed_in": "r²SCAN", "starting_structure": "a calculated one from the Materials Project"}, "ground_state": {"method": "r²SCAN", "program": "dft", "energy_above_hull_meV_per_atom": 13, "magnetic_order": "none"}, "notes_on_the_results": {"notes": ["The bands are r²SCAN's, corrected by a fit to HSE06's own levels at 51 k-points. Near the edges the fit misses a point that is left out of it by about 10 meV, on average.", "The bands have a gap of 5.91 eV, against a gap of 4.58 eV in r²SCAN with spin–orbit coupling. HSE06 places f bands only roughly, so these results would be unreliable if the narrow f bands of La lay near a band edge, which this calculation doesn't tell.", "Within 0.3 eV of their top, the valence bands have maxima at Γ (one valley), at Γ (one valley, 0.05 eV lower), at the zone-boundary point k = (0, 0, 0.5) (one valley, 0.09 eV lower), at a point near k = (0.17, 0, 0) (2 valleys, in one spin–orbit branch, 0.14 eV lower) and further off at other points. Here k is in the reciprocal axes of the conventional cell. Valleys with a barrier of under 15 meV between them count as one. Where the coupling parts the spins, a valley that is named for a point may lie beside it. Where two bands cross, the interpolation can make the crossing look like a valley.", "The sums count the calculated bands' states within 1.2 eV of the band edges, with BoltzTraP2's limit on the Fermi function's argument (fd._FD_XMAX) set to 60. For the second set, our script finds the mean squared velocity at each energy in bins of 0.005 meV, on up to eight randomly shifted k-meshes.", "BoltzTraP2 interpolated the bands from 540 k-points that symmetry leaves distinct, and misses further points near the edges by about 1 meV. The crystal's lattice planes lie up to 8.1 Å apart, so each k-point near a band edge was put on a line of 12 across the zone, at right angles to those planes. As a check, the sums were repeated with lines of half as many, and with a Fourier series that is smoother from one line to the next, each time with other random shifts. That changes the given tables of Seebeck coefficients and conductivities by 3% or less, with a coefficient's size taken as at least 86 μV/K and at most 500.", "The highest power factor is sought among the dopings of 10¹⁷ to 10²¹ per cm³ that give the coefficient the carriers' own sign, and leave the Fermi level within 0.5 eV of the gap. At 600 and 900 K it is still rising at one of those limits."]}, "run_times": {"this_property": ["r²SCAN+SOC single point with band energies, 6 runs (20 atoms, 36 k-points): from 16 s (bands at 9 k-points) to 67 s (bands at 55 k-points) on 16 vCPUs (AMD EPYC), summing to 3.6 min.", "Gaussian-process model of a hybrid's correction to the bands, 4 runs: 2 to 3 s each on 4 vCPUs, summing to 9 s.", "HSE06+SOC single point with band energies, 4 runs (20 atoms, 16 k-points, light settings): from 3.9 min (bands at 12 k-points) to 6.3 min (bands at 9 k-points) on 16 vCPUs, summing to 20 min.", "r²SCAN+SOC single point with band energies, 5 runs (20 atoms, 36 k-points): from 58 s (bands at 81 k-points) to 5.3 min (bands at 82 k-points) on 16 vCPUs (Intel Xeon), summing to 12 min.", "BoltzTraP2, band interpolation and Boltzmann transport, 3 runs (20 atoms, 52 bands): from 58 s (540 irreducible k-points) to 83 s (306 irreducible k-points) on 4 vCPUs (AMD EPYC), summing to 3.5 min.", "BoltzTraP2, band interpolation and search for valleys (20 atoms, 52 bands, 138 irreducible k-points): 5 s on 4 vCPUs (AMD EPYC).", "Together these used 9.8 vCPU-hours."]}}